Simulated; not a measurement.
{"formula": "Yb2Si5N8", "space_group": "Cc", "property": "magnetic ground state among collinear orders", "method": {"name": "r²SCAN", "program": "dft", "known_error": "On compounds of Ce, Yb and the actinides in our tests, it told rightly whether a magnet has a net moment or is an antiferromagnet in 29 of 41, and gave moments to 30 of 43 that have no magnetic order. Its competing phases and elements may have used any of our builds. Put on one zero, their energies agreed within 0.13 meV per atom in nine of ten, but about one magnetic run in fifty ended in another state."}, "notes": ["The values leave out spin–orbit coupling.", "r²SCAN binds trivalent Yb too weakly, by about 0.6 eV for each Yb atom beyond its usual error, and divalent YbCl₂ by 0.4, in our tests against measurement.", "r²SCAN puts ytterbium's filled 4f states too high, so the real gap may be much wider than r²SCAN's.", "The ground state's two gaps alone don't show whether spin–orbit coupling has inverted the bands.", "With spin–orbit coupling a gap in r²SCAN is usually too narrow, unless the bands are inverted, so it needn't be nearer the real one than the gap without."], "caution": "Some of these results are doubtful; see the notes after them.", "structure": {"cell": {"a": 14.369, "b": 5.596, "c": 9.671, "beta": 112.22}, "sites": [["Yb", "4a", 0, 0.2354, 0], ["Yb", "4a", 0.109, 0.2462, 0.6986], ["Si", "4a", 0.0564, 0.1973, 0.3513], ["Si", "4a", 0.2535, 0.0035, 0.0607], ["Si", "4a", 0.2543, 0.2902, 0.3145], ["Si", "4a", 0.3543, 0.4985, 0.1239], ["Si", "4a", 0.3611, 0.2081, 0.8664], ["N", "4a", 0.128, 0.0113, 0.4944], ["N", "4a", 0.1295, 0.3438, 0.2693], ["N", "4a", 0.2929, 0.0156, 0.4119], ["N", "4a", 0.2943, 0.2588, 0.1669], ["N", "4a", 0.3028, 0.2469, 0.6736], ["N", "4a", 0.333, 0.4873, 0.9327], ["N", "4a", 0.4798, 0.4966, 0.7166], ["N", "4a", 0.4857, 0.1391, 0.9296]], "relaxed_in": "r²SCAN", "starting_structure": "a guess, made by putting other elements into another crystal's structure, and relaxing or resizing it with learned potentials"}, "values": {"magnetic_order": "none", "kind_of_order_is_decided_in_this_method": true, "net_moment_μB_per_formula_unit": 0.0}, "ground_state": {"method": "r²SCAN", "program": "dft", "energy_above_hull_meV_per_atom": 1}, "notes_on_the_results": {"notes": ["Learned potentials relaxed some other structures of this formula and put them higher, and DFT didn't calculate them, so one may still be lower.", "No moments survive from a start with parallel spins."]}}